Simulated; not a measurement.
{"formula": "ScV2O4", "space_group": "I4_1/amd", "property": "altermagnetism and spin splitting", "method": {"name": "r²SCAN+U (U = 1 eV on V)", "program": "The DFT code and BoltzTraP2 26.3.1", "known_error": "Its classing of a given order agreed with a second analysis for all 137 antiferromagnets in our tests, and r²SCAN overstated the largest splitting by 40% in the one metal that we set against photoemission (Yang et al., arXiv:2405.12575)."}, "notes": ["The remaining notes are on the crystal's structure and ground state.", "r²SCAN+U can choose the wrong magnetic order, or give one to a crystal that really has none."], "caution": "The crystal's structure or ground state is in some doubt; see the notes after the results.", "structure": {"origin_choice": 2, "cell": {"a": 5.995, "c": 8.836}, "sites": [["Sc", "4a", 0, 0.75, 0.125], ["V", "8d", 0, 0, 0.5], ["O", "16h", 0, 0.0131, 0.2615]], "relaxed_in": "r²SCAN+U (U = 1 eV on V)", "starting_structure": "a calculated one from the Open Quantum Materials Database"}, "values": {"is_altermagnet": true, "largest_spin_moment_within_a_sphere_μB": 1.85, "wave_type": "d", "mean_splitting_in_the_top_1_eV_of_filled_states_eV": 0.103, "mean_splitting_in_the_bottom_1_eV_of_empty_states_eV": 0.22, "largest_splitting_in_those_filled_states_eV": 0.626, "largest_spin_polarisation_of_a_current_percent": 96, "is_clearly_below_other_sorts_of_order": true, "best_other_order_less_best_altermagnet_meV_per_magnetic_atom": 11}, "ground_state": {"method": "r²SCAN+U", "program": "dft", "energy_above_hull_meV_per_atom": 27, "magnetic_order": "antiferromagnetic"}, "notes_on_the_results": {"notes": ["In the calculated order, spins are parallel out to 3.00 Å, and opposed in all of the V–V pairs at 3.06 Å. The real crystal's pattern can be another.", "It is an altermagnet, of d-wave type. No translation or inversion takes one spin's atoms to the other's, but a fourfold screw rotation does. So the two spins' bands are split, with a sign that changes across two surfaces through Γ. Of the orders that were searched, the best that isn't an altermagnet lies 11 meV per V higher. An order that alternates from cell to cell is no altermagnet. For each of the 3 distinct ways to double the cell, the one that is most like this order was also run, with no atom moved from this order's own relaxed structure. The lowest of those, which alternates across the (101) planes, lies 27 meV per V higher. The energy that is given for the best other order counts the lowest of the doubled cells too.", "The splittings leave out spin–orbit coupling, and are between each band and the same band of the other spin at its k-point. A mean splitting is over a mesh of 1,009 k-points that is skewed to keep off the planes where symmetry allows no splitting. The largest splitting found in the top 1 eV of the filled states is 0.63 eV, between −0.02 and +0.60 eV from the Fermi level, at the zone-boundary point k = (0.5, 0, 0.5). Bands are paired in order of energy, which understates a splitting where they cross. By BoltzTraP2, at 300 K and with one relaxation time for both spins, a current is polarised by up to 96%, one way along [0 1 0] and the other way along [1 0 0]. Here k is in the reciprocal axes of the conventional cell.", "The remaining notes are on the crystal's structure and ground state.", "The crystal comes out as a metal with its U, which suits insulators: a U favours moments, and an order of charges or orbitals that would open a gap can be missed."]}, "run_times": {"this_property": ["r²SCAN+U single point with band energies (14 atoms, 245 k-points, bands at 504 k-points, spin-polarised): 29 s on 16 vCPUs (AMD EPYC).", "BoltzTraP2, band interpolation and Boltzmann transport for one spin (14 atoms, 3 bands, 729 irreducible k-points): 8 s on 16 vCPUs (AMD EPYC).", "r²SCAN+U single point (14 atoms, 128 k-points, spin-polarised): 15 s on 4 vCPUs (AMD EPYC).", "r²SCAN+U single point, 3 runs (28 atoms, 64 k-points, spin-polarised): 25 to 36 s each on 16 vCPUs (AMD EPYC), summing to 94 s.", "Together these used 36 vCPU-minutes."]}}